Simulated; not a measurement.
{"material": "amorphous Al₀.₇Ca₀.₃O₁.₃₅ on SiGe₃", "family": "amorphous insulators on silicon, germanium and other cubic channels", "design": {"channel": "SiGe3", "host": "Al", "guest": "Ca", "share": 0.3, "nitrogen": 0}, "what": "one cell of amorphous Al₀.₇Ca₀.₃O₁.₃₅", "formula": "Al36Ca15O69", "method": "Quenched from the melt with the learned potential PET-MAD, which also gave the vibrations, and relaxed with its cell in r²SCAN (our DFT code). The gap with vibrations is from one snapshot, so its difference from the gap at rest is noisy. A gap is at Γ. It passes over one filled level for every 20 anions, and up to as many empty ones that are spread over fewer than ten atoms. Our DFT code is version 0.2.0, and VASP is version 6.6.1, in our patched build r10. PET-MAD gives forces in two ways, as the gradient of its energy and by a quicker direct prediction, which needn't agree with it. This cell was quenched with the gradient, and the glasses in the method's own check against measurements with the direct forces. The optical permittivity is from r²SCAN in VASP.", "check_against_measurements": {"summary": "This method failed its check, against internal photoemission from one group on 12 channels and photoemission from seven groups on silicon. Between channels, a change in the insulator's conduction edge over the channel's valence edge was 0.68 eV off (root mean square), where 0.5 was allowed and predicting no change gives 0.70. A change of insulator was 0.69 eV off for electrons, against 0.64, and 0.87 for holes, against 0.92. Without silica, both were about twice as far off as predicting no change. Against internal photoemission, the conduction edges of insulators other than silica lay 0.5 eV too low on silicon, on average, and 0.5 eV too high on germanium. Barriers for holes were 0.7 eV too high on average, and Al₂O₃'s and HfO₂'s on silicon 0.9 to 2.3 eV too high. Nine of the alloy channels weren't compared, SiGe among them. The channel's gap, which the barrier for electrons subtracts, is unchecked, as are the density, the permittivity and the bonds.", "properties": {}}, "caveats": ["By our own rule, a cell is partly crystallised if its cations' strongest Bragg peak is over half a perfect crystal's. Glassy ones have 0.15 to 0.4 of it, and some lie between.", "The hybrid's gaps of these glasses can miss those of real films by about 2 eV either way. Silica's is 9.9 eV against a measured 8.9 (Afanas'ev and Stesmans, 2000)."], "quench_ps": 13.8, "partly_crystallised": false, "density_g_cm3": 2.829, "optical_permittivity_zz": 2.716, "gap_ev": {"r2scan": 4.048, "hse06": 5.056, "dielectric_dependent_pbe0": 6.909, "dielectric_dependent_pbe0_with_vibrations": 6.649}, "cations": {"Al": {"anions_around": 4.194, "median_bond_angstrom": 1.775}, "Ca": {"anions_around": 5.733, "median_bond_angstrom": 2.39}}, "largest_force_left_ev_angstrom": 0.05, "structure_from_learned_potential": {"lattice_angstrom": [[11.634, 0.0, 0.0], [0.0, 11.634, 0.0], [0.0, 0.0, 11.634]], "sites_fractional": [["O", 0.2615, 0.5958, 0.8438], ["O", 0.682, 0.0863, 0.7842], ["O", 0.6481, 0.0203, 0.5143], ["O", 0.6318, 0.1985, 0.9737], ["Al", 0.9207, 0.8393, 0.2474], ["O", 0.5846, 0.3183, 0.7399], ["Al", 0.0285, 0.9989, 0.6108], ["O", 0.3844, 0.2121, 0.6686], ["Al", 0.3498, 0.3373, 0.0858], ["O", 0.4553, 0.367, 0.5028], ["O", 0.4258, 0.6132, 0.4175], ["O", 0.8674, 0.5174, 0.751], ["Al", 0.4801, 0.517, 0.5176], ["O", 0.007, 0.97, 0.4641], ["Al", 0.7613, 0.6857, 0.1019], ["O", 0.2231, 0.3409, 0.5496], ["Al", 0.679, 0.2395, 0.8198], ["Al", 0.214, 0.9938, 0.7644], ["Al", 0.3527, 0.3638, 0.6299], ["Al", 0.3697, 0.6303, 0.7423], ["Ca", 0.2669, 0.137, 0.5249], ["Ca", 0.8163, 0.0862, 0.4579], ["Al", 0.0871, 0.3812, 0.5956], ["Al", 0.9313, 0.5564, 0.6076], ["O", 0.9736, 0.1236, 0.854], ["Al", 0.059, 0.4208, 0.0438], ["Ca", 0.6807, 0.9905, 0.9679], ["O", 0.3762, 0.522, 0.6327], ["Al", 0.2887, 0.8008, 0.1118], ["O", 0.8479, 0.2218, 0.087], ["O", 0.6835, 0.6662, 0.9723], ["Al", 0.0685, 0.1977, 0.7581], ["O", 0.9313, 0.7033, 0.6448], ["O", 0.027, 0.9474, 0.2282], ["Ca", 0.9734, 0.5594, 0.2643], ["O", 0.4374, 0.0952, 0.4175], ["Al", 0.7244, 0.4523, 0.2423], ["Al", 0.7229, 0.3036, 0.0389], ["O", 0.2911, 0.7352, 0.6644], ["O", 0.5037, 0.6357, 0.8108], ["O", 0.0186, 0.5637, 0.0501], ["O", 0.4064, 0.4708, 0.0194], ["Al", 0.9203, 0.2647, 0.2206], ["Al", 0.6701, 0.8128, 0.3159], ["O", 0.9596, 0.7321, 0.343], ["O", 0.6486, 0.3612, 0.1535], ["O", 0.7459, 0.2623, 0.4926], ["O", 0.0572, 0.8833, 0.9957], ["O", 0.3194, 0.3792, 0.2297], ["O", 0.5261, 0.8608, 0.3547], ["O", 0.9426, 0.1559, 0.318], ["Al", 0.9758, 0.894, 0.8722], ["Ca", 0.1585, 0.3355, 0.3406], ["O", 0.5675, 0.8687, 0.8637], ["O", 0.8403, 0.9527, 0.8702], ["O", 0.3284, 0.949, 0.8395], ["O", 0.8952, 0.7645, 0.1114], ["O", 0.2515, 0.945, 0.1337], ["O", 0.1831, 0.1232, 0.3458], ["Ca", 0.6406, 0.4935, 0.7631], ["Ca", 0.5032, 0.6432, 0.0762], ["Al", 0.2966, 0.4662, 0.9088], ["Ca", 0.2267, 0.6164, 0.482], ["O", 0.0802, 0.5353, 0.6096], ["Ca", 0.2501, 0.5568, 0.1858], ["Ca", 0.4943, 0.335, 0.3069], ["Al", 0.858, 0.6771, 0.7775], ["O", 0.9636, 0.7323, 0.8753], ["O", 0.7527, 0.3736, 0.9073], ["O", 0.994, 0.3505, 0.484], ["O", 0.4917, 0.0145, 0.0225], ["O", 0.1479, 0.5294, 0.3378], ["O", 0.8352, 0.5143, 0.4976], ["O", 0.6106, 0.5507, 0.5812], ["Ca", 0.3444, 0.0704, 0.2481], ["O", 0.7226, 0.7293, 0.7503], ["Al", 0.6143, 0.7276, 0.8535], ["Al", 0.4123, 0.751, 0.3567], ["Al", 0.6966, 0.5783, 0.4635], ["Al", 0.1075, 0.9794, 0.1016], ["O", 0.0733, 0.1215, 0.0733], ["O", 0.9826, 0.3364, 0.9437], ["O", 0.7096, 0.7222, 0.4311], ["Al", 0.8483, 0.36, 0.454], ["Al", 0.8925, 0.369, 0.8181], ["O", 0.299, 0.8077, 0.4376], ["Al", 0.0277, 0.7182, 0.0328], ["O", 0.0334, 0.3552, 0.1784], ["Al", 0.051, 0.0513, 0.3411], ["O", 0.4414, 0.2189, 0.1527], ["O", 0.7941, 0.5589, 0.1706], ["O", 0.6505, 0.7524, 0.1799], ["Al", 0.9731, 0.1904, 0.9928], ["Ca", 0.8765, 0.8117, 0.4883], ["O", 0.3813, 0.2356, 0.9502], ["Al", 0.434, 0.9071, 0.931], ["O", 0.2021, 0.1434, 0.8083], ["O", 0.0309, 0.3419, 0.7323], ["Ca", 0.6409, 0.9204, 0.6815], ["O", 0.0718, 0.9221, 0.7538], ["O", 0.7942, 0.9028, 0.3102], ["Ca", 0.574, 0.2155, 0.5746], ["O", 0.394, 0.7846, 0.0051], ["Al", 0.839, 0.0803, 0.7708], ["O", 0.2074, 0.3998, 0.016], ["O", 0.1654, 0.7176, 0.0983], ["O", 0.8758, 0.0048, 0.6428], ["Al", 0.3238, 0.8559, 0.5782], ["O", 0.2275, 0.9682, 0.6144], ["Al", 0.3304, 0.2272, 0.8094], ["Al", 0.4899, 0.1621, 0.0233], ["O", 0.6355, 0.4895, 0.3558], ["O", 0.3034, 0.3748, 0.7865], ["O", 0.3688, 0.7186, 0.2158], ["Ca", 0.1209, 0.6901, 0.7476], ["O", 0.8418, 0.3723, 0.2996], ["O", 0.4651, 0.9037, 0.5867], ["O", 0.8241, 0.2419, 0.7586], ["O", 0.0743, 0.1399, 0.6219], ["Al", 0.516, 0.9751, 0.4623]]}, "structure_after_r2scan": {"lattice_angstrom": [[11.651, 0.028, -0.204], [0.028, 11.553, -0.002], [-0.204, -0.002, 11.677]], "sites_fractional": [["O", 0.2628, 0.5965, 0.8423], ["O", 0.6813, 0.0907, 0.7766], ["O", 0.6486, 0.0144, 0.5131], ["O", 0.632, 0.2017, 0.9675], ["Al", 0.9214, 0.8396, 0.2505], ["O", 0.5825, 0.3232, 0.7338], ["Al", 0.0292, 0.0004, 0.6102], ["O", 0.3837, 0.2085, 0.6749], ["Al", 0.3515, 0.3371, 0.0878], ["O", 0.4528, 0.3639, 0.5045], ["O", 0.4206, 0.6102, 0.4184], ["O", 0.8701, 0.5167, 0.7501], ["Al", 0.4756, 0.515, 0.5205], ["O", 0.0074, 0.9698, 0.4641], ["Al", 0.7609, 0.6873, 0.1057], ["O", 0.2234, 0.3398, 0.5517], ["Al", 0.6791, 0.2444, 0.8153], ["Al", 0.2149, 0.9921, 0.7646], ["Al", 0.3551, 0.3611, 0.634], ["Al", 0.3684, 0.6294, 0.7425], ["Ca", 0.2677, 0.1354, 0.5273], ["Ca", 0.8119, 0.0825, 0.4511], ["Al", 0.0882, 0.3789, 0.5973], ["Al", 0.9309, 0.5542, 0.6079], ["O", 0.973, 0.1241, 0.8546], ["Al", 0.0586, 0.4217, 0.0469], ["Ca", 0.685, 0.9977, 0.9595], ["O", 0.3776, 0.5195, 0.6353], ["Al", 0.2925, 0.8028, 0.1092], ["O", 0.8488, 0.2222, 0.0831], ["O", 0.6808, 0.6659, 0.9774], ["Al", 0.0688, 0.1968, 0.7616], ["O", 0.9291, 0.7024, 0.6459], ["O", 0.028, 0.9463, 0.2303], ["Ca", 0.9729, 0.5576, 0.268], ["O", 0.4357, 0.0961, 0.4193], ["Al", 0.7238, 0.452, 0.2389], ["Al", 0.7242, 0.3071, 0.0336], ["O", 0.2889, 0.7334, 0.6608], ["O", 0.5037, 0.6366, 0.8102], ["O", 0.0181, 0.5652, 0.0579], ["O", 0.4047, 0.4714, 0.0239], ["Al", 0.9199, 0.264, 0.2197], ["Al", 0.6689, 0.813, 0.3181], ["O", 0.9624, 0.7318, 0.3464], ["O", 0.6494, 0.3636, 0.1449], ["O", 0.7414, 0.2602, 0.4847], ["O", 0.0498, 0.8873, 0.9992], ["O", 0.3181, 0.3738, 0.2305], ["O", 0.5246, 0.8579, 0.3561], ["O", 0.9392, 0.1536, 0.3167], ["Al", 0.9755, 0.8959, 0.8698], ["Ca", 0.1615, 0.3359, 0.3426], ["O", 0.5708, 0.8704, 0.8624], ["O", 0.8382, 0.9517, 0.859], ["O", 0.3317, 0.9444, 0.8369], ["O", 0.8948, 0.7659, 0.1139], ["O", 0.2518, 0.9465, 0.1362], ["O", 0.1808, 0.1239, 0.3486], ["Ca", 0.6419, 0.4979, 0.7596], ["Ca", 0.5051, 0.6421, 0.0803], ["Al", 0.2947, 0.4665, 0.9105], ["Ca", 0.2232, 0.6181, 0.4819], ["O", 0.0798, 0.5349, 0.609], ["Ca", 0.2486, 0.5577, 0.1852], ["Ca", 0.4966, 0.3352, 0.3117], ["Al", 0.8596, 0.6759, 0.7769], ["O", 0.9652, 0.7321, 0.8759], ["O", 0.7537, 0.3745, 0.9019], ["O", 0.9927, 0.3483, 0.4847], ["O", 0.4999, 0.0172, 0.0192], ["O", 0.1503, 0.5292, 0.3359], ["O", 0.8322, 0.5108, 0.4981], ["O", 0.6098, 0.5502, 0.5769], ["Ca", 0.3392, 0.0794, 0.2492], ["O", 0.7211, 0.7227, 0.7549], ["Al", 0.6149, 0.7274, 0.8565], ["Al", 0.4096, 0.7493, 0.3573], ["Al", 0.6938, 0.5765, 0.4613], ["Al", 0.1062, 0.9799, 0.1057], ["O", 0.0743, 0.1236, 0.0777], ["O", 0.9821, 0.338, 0.9438], ["O", 0.7107, 0.7217, 0.4331], ["Al", 0.8467, 0.3565, 0.452], ["Al", 0.8939, 0.3695, 0.8154], ["O", 0.2985, 0.8085, 0.436], ["Al", 0.0263, 0.7203, 0.0343], ["O", 0.0327, 0.3543, 0.1797], ["Al", 0.0497, 0.0511, 0.3429], ["O", 0.4488, 0.2194, 0.1551], ["O", 0.7952, 0.5594, 0.173], ["O", 0.6508, 0.7508, 0.1834], ["Al", 0.9737, 0.1916, 0.9933], ["Ca", 0.8778, 0.8116, 0.4888], ["O", 0.3809, 0.2372, 0.9544], ["Al", 0.4399, 0.9077, 0.9308], ["O", 0.2027, 0.1409, 0.8135], ["O", 0.0321, 0.342, 0.7334], ["Ca", 0.6427, 0.917, 0.6809], ["O", 0.0726, 0.9213, 0.7548], ["O", 0.7944, 0.9024, 0.3121], ["Ca", 0.5753, 0.2114, 0.5746], ["O", 0.4, 0.7886, 0.0087], ["Al", 0.8382, 0.0831, 0.7644], ["O", 0.2055, 0.4013, 0.0159], ["O", 0.1699, 0.7196, 0.0887], ["O", 0.8775, 0.0082, 0.6381], ["Al", 0.3225, 0.8557, 0.5776], ["O", 0.2242, 0.966, 0.615], ["Al", 0.3291, 0.2263, 0.8128], ["Al", 0.495, 0.1652, 0.0252], ["O", 0.6351, 0.4893, 0.3493], ["O", 0.3023, 0.3745, 0.7882], ["O", 0.3691, 0.7169, 0.2153], ["Ca", 0.122, 0.6937, 0.7481], ["O", 0.8408, 0.3699, 0.2982], ["O", 0.4634, 0.905, 0.5869], ["O", 0.823, 0.2446, 0.7531], ["O", 0.0762, 0.141, 0.6254], ["Al", 0.5137, 0.9726, 0.4623]]}, "run_times": ["r²SCAN and HSE06 on the channel's crystal in our DFT code (8 atoms): 227 s on 16 vCPUs (AMD EPYC).", "melt and quench of the insulator on the channel with PET-MAD, 10 runs (245 atoms): 531 to 1,505 s each on 16 vCPUs (AMD EPYC, Intel Xeon).", "r²SCAN relaxation of the stack in our DFT code, 10 runs (245 atoms): 160 to 1,078 s each on 16 vCPUs (AMD EPYC, Intel Xeon).", "melt, quench and vibrations of the glass with PET-MAD, on its energy's gradient, 6 runs (120 atoms): 6,533 to 6,883 s each on 4 vCPUs (AMD EPYC).", "r²SCAN relaxation of the glass in our DFT code, 6 runs (120 atoms): 130 to 275 s each on 16 vCPUs (AMD EPYC, Intel Xeon).", "levels of the glass in our DFT code, once with HSE06 and twice with dielectric-dependent PBE0, 6 runs (120 atoms): 269 to 427 s each on 16 vCPUs (AMD EPYC, Intel Xeon)."]}